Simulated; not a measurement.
{"formula": "Tm2Si2O7", "space_group": "C2/m", "property": "band gap", "method": {"name": "HSE06, without phonons or spin–orbit coupling", "program": "our DFT code"}, "notes": ["Real 4f levels can lie within the gap, and absorb light below it.", "The remaining notes are on the crystal's structure and ground state.", "Tm is calculated as trivalent, with its 4f electrons held in the core, so their moment and levels are left out. Its PAW file is pslibrary's, regenerated with an added f projector that was set by agreement with VASP."], "values": {"band_gap_eV": 6.63, "gap_type": "direct", "valence_top_at": "Γ", "conduction_bottom_at": "Γ", "least_direct_gap_eV": 6.63}, "structure": {"cell": {"a": 6.773, "b": 8.844, "c": 4.718, "beta": 102.02}, "sites": [["Tm", "4g", 0, 0.3073, 0], ["Si", "4i", 0.2201, 0, 0.4117], ["O", "2c", 0, 0, 0.5], ["O", "4i", 0.384, 0, 0.7162], ["O", "8j", 0.2366, 0.1513, 0.2199]], "relaxed_in": "r²SCAN", "starting_structure": "a measured one from the Crystallography Open Database"}, "ground_state": {"method": "r²SCAN", "program": "our DFT code", "energy_above_hull_meV_per_atom": 0, "band_gap_eV": 5.49, "magnetic_order_without_4f_moments": "none"}, "notes_on_the_results": {"on_the_method": {"known_error": "In our tests on 19 crystals other than halides to which it gave over 6 eV, HSE06 missed the measured gap, mostly an edge of absorption, by 0.65 eV on average, and was usually too narrow."}}, "run_times": {"this_property": ["Our DFT code, HSE06 single point with band energies (11 atoms, 36 k-points, bands at 4 k-points): 37 s on 16 vCPUs (AMD EPYC)."]}}